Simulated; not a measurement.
{"what": "The least recoil energy that knocks O(CH₃) off a surface, as in sputtering and in the ion step of plasma atomic layer etching", "surface": "α-cristobalite SiO₂(101) with 4.9 OCH₃ per nm²", "kick": "It's given to the group O(CH₃), led by its O, along the outward normal. All its atoms get the same velocity, whereas a real collision usually hits one. Of a recoil of the O alone, only 52% would be the motion of the group as a whole, so its threshold could be quite different.", "series": "Other records change the material, its ending, the modifier, its coverage, the kicked atoms or the angle.", "method": "Born–Oppenheimer molecular dynamics in plane-wave PAW DFT, with r²SCAN in VASP, a cutoff of 400 eV and no dipole correction. It has Γ alone, Gaussian smearing of 0.08 eV, whose free energy it follows, and the PAW files C, H, O and Si.", "search": "The kicked atoms are given one common velocity, and the rest start still, at 0 K. Velocity Verlet moves them on VASP's forces, with no thermostat and a time step that keeps each move under about 0.1 Å. As bonds stretch, the electrons are solved again from spin-polarised starts, and a lower state is taken. A trial near the threshold then goes back to about where that state became the lower. The energy that it still gains is added to the outward motion of the kicked atoms and their ligands. A trial ends once the leading atom has turned back, or has come clear, with whatever it carries, by 2.5 Å more than the covalent radii's sum and at least 4 Å, or by 0.8 Å less once it's over the whole slab and pulled by under 0.2 eV/Å. One that does neither in 1.6 ps or 700 steps, or that nears the slab's next image, counts as not leaving. One that is clear counts as leaving if it has energy to spare. That is its kinetic energy along the normal, less the binding that remains and the numerical drift of the total energy, of which a hot molecule, or one with atoms that weren't kicked, is charged only its rise's share. The binding comes from the slab and the fragment calculated apart, each neutral and as it stands. Kicks are tried until one that takes it off and one that doesn't lie within 6%. That assumes that a stronger kick never does less, which can fail where the atom runs into others or can take them with it. Where that seemed likely, a weaker kick was tried too.", "limits": "This is one site and one direction, and counts only the first flight. What leaves is taken to be neutral, and the electrons stay in their lowest state that was found. Their total spin is free to change, which a real flight may be too quick for, and would then cost more. There are no vibrations, which would spread the threshold, and no spin–orbit coupling, which would lower it for a heavy open-shell atom. It isn't the ion energy at which sputtering begins, since an ion passes on only part of its energy, and that has to be turned outwards.", "check_against_measurements": "Three thresholds in r²SCAN were checked against electron-beam damage. A threshold's largest part is the energy to free an atom, which was checked by 24 elements' cohesive energies, without zero-point or spin–orbit terms. In r²SCAN those are a mean of 0.36 eV (6%) off, and the differences between elements 0.51 eV (25%), of which 94% have the right sign. The three thresholds meet the marks that were set beforehand, and those differences miss theirs, of 20%. Neither check has a surface of this sort, so it's unchecked.", "slab": "C₈H₃₂O₆₄Si₃₂, over 163 Å². The slab was cut from the bulk crystal, with two sheets of tetrahedra. Its lowest layers are held at the bulk's places, and their cut bonds are capped with H. Its top was annealed with the learned potential PET-MAD-S 1.6, and r²SCAN+rVV10 then chose among several forms. Its lattice is r²SCAN+rVV10's, from our DFT code. Its free atoms were relaxed in r²SCAN in VASP, to a largest force of 0.03 eV/Å.", "threshold_in_r²SCAN": {"eV": 7.04, "between_eV": [6.847, 7.224], "found": "as the middle of those two kicks, to within 2.7%", "the_O_leaves_just_above_it_as": "O(CH₃)", "ratio_to_the_frozen_removal_energy": 1.3}, "the_kicked_atoms": {"about": "In r²SCAN, before the kick. Bonds are judged by distance, up to 1.25 times the covalent radii's sum, but none is counted between a compound's cations, and only one for an H on a non-metal. Bader's charges scatter by about 0.1 e between like atoms.", "kicked_mass_Da": 31.0, "depth_of_the_O_under_the_highest_atom_Å": 1.83, "bonds_to_the_rest_Å": {"O–Si": [1.61]}, "bonds_within_the_group_Å": {"O–C": [1.43], "C–H": [1.09, 1.09, 1.09]}, "Bader_charges_e": {"the_kicked_O": -1.39, "the_whole_group": -0.79, "mean_of_the_atoms_that_hold_it": {"Si": 3.23}}, "the_slab's_gap_on_these_k_points_eV": 6.32}, "frozen_removal_energy": {"about": "The energy to take the kicked atoms far away with every atom frozen, theirs and the slab's, as single points on the r²SCAN structure. The slab and the free atoms are each neutral, and each the lowest that a few starting spins led to. The other methods start from r²SCAN's electronic states, and only rVV10 has long-range dispersion. Nothing relaxes, so it's more than a desorption energy.", "eV": {"r²SCAN": 5.42, "r²SCAN+rVV10": 5.58, "PBEsol": 5.58, "RPBE": 4.85, "HSE06": 5.34}, "the_methods": "agree that it costs energy", "spread_eV": 0.73, "spread_%_of_r²SCAN's": 13.5, "moments_in_r²SCAN_μB": {"free O(CH₃)": 1, "the slab that is left": 1.0}}, "trials_in_r²SCAN": [{"kick_eV": 6.847, "outcome": "the O turned back", "after_fs": 79, "steps_calculated": 60, "highest_rise_of_the_group's_centre_Å": 1.83, "gained_by_changes_of_spin_state_eV": 0.03, "drift_of_the_total_energy_%_of_the_kick": 2.3}, {"kick_eV": 7.224, "outcome": "O(CH₃) leaves", "after_fs": 223, "steps_calculated": 152, "highest_rise_of_the_group's_centre_Å": 3.99, "kinetic_energy_along_the_normal_eV": 0.18, "binding_that_remains_eV": 0.04, "spare_eV": 0.09, "gained_by_changes_of_spin_state_eV": 0.04, "drift_of_the_total_energy_%_of_the_kick": 2.5}, {"kick_eV": 7.881, "outcome": "O(CH₃) leaves", "after_fs": 84, "steps_calculated": 60, "highest_rise_of_the_group's_centre_Å": 3.16, "kinetic_energy_along_the_normal_eV": 1.3, "binding_that_remains_eV": 0.03, "spare_eV": 1.11, "gained_by_changes_of_spin_state_eV": 0.01, "drift_of_the_total_energy_%_of_the_kick": 2.1}], "the_slowest_flight_that_left": {"about": "In r²SCAN, after the kick of 7.224 eV. The rise, the kinetic energy and the pull are along the normal, for the centre of mass of the kicked atoms with any ligands that hung on them, less any that have broken away. Their moment is that within the PAW spheres, which hold only part of it.", "columns": ["fs", "rise_Å", "kinetic_energy_eV", "the_cell's_potential_energy_eV", "pull_back_eV_per_Å", "moment_μB"], "rows": [[7.94, 0.5, 5.43, 1.68, 4.87, 0.0], [18.71, 1.05, 2.96, 3.69, 4.1, 0.0], [32.19, 1.52, 1.23, 5.06, 3.19, 0.0], [54.69, 2.01, 0.52, 5.99, 0.84, 0.57], [89.19, 2.52, 0.25, 6.12, 0.29, 0.72], [132.69, 3.02, 0.19, 5.76, 0.03, 0.76], [177.69, 3.51, 0.19, 6.17, 0.03, 0.79]], "hardest_pull_eV_per_Å": 4.87, "at_a_rise_of_Å": 0.5, "as_O(CH₃)_comes_clear": {"angle_from_the_normal_deg": 58, "kinetic_energy_of_its_sideways_motion_eV": 0.44, "kinetic_energy_of_its_rotation_and_vibration_eV": 0.06, "kinetic_energy_of_the_slab_eV": 0.76, "largest_move_of_an_atom_of_the_slab_Å": 0.65}}, "tests_of_the_method": {"The frozen removal energy in r²SCAN on a shifted 2×2 mesh": {"eV": 5.42, "difference_eV": 0.0, "difference_%": 0.0}}, "structure": {"about": "In Å, with atoms counted from 0.", "cell": [[12.857, 0.0, 0.0], [-2.052, 12.692, 0.0], [0.0, 0.0, 24.1]], "symbols": ["O", "O", "O", "O", "Si", "Si", "Si", "Si", "O", "O", "O", "O", "Si", "Si", "Si", "Si", "O", "O", "O", "O", "O", "O", "O", "O", "Si", "Si", "Si", "Si", "O", "O", "O", "O", "Si", "Si", "Si", "Si", "O", "O", "O", "O", "O", "O", "O", "O", "O", "O", "O", "O", "O", "O", "O", "O", "Si", "Si", "Si", "Si", "O", "O", "O", "O", "Si", "Si", "Si", "Si", "O", "O", "O", "O", "O", "O", "O", "O", "Si", "Si", "Si", "Si", "O", "O", "O", "O", "Si", "Si", "Si", "Si", "O", "O", "O", "O", "H", "H", "H", "H", "H", "H", "H", "H", "O", "O", "O", "O", "C", "C", "C", "C", "H", "H", "H", "H", "H", "H", "H", "H", "H", "H", "H", "H", "O", "O", "O", "O", "C", "C", "C", "C", "H", "H", "H", "H", "H", "H", "H", "H", "H", "H", "H", "H"], "positions": [[7.535, 10.621, 3.332], [5.86, 1.102, 3.332], [11.262, 7.448, 3.332], [2.133, 4.275, 3.332], [8.264, 12.061, 3.355], [6.589, 2.542, 3.355], [-0.866, 8.888, 3.355], [2.862, 5.715, 3.355], [9.266, 0.518, 3.774], [5.539, 3.691, 3.774], [10.942, 10.037, 3.774], [1.812, 6.864, 3.774], [3.929, 9.813, 3.843], [2.254, 0.294, 3.843], [7.656, 6.64, 3.843], [11.383, 3.467, 3.843], [5.402, 9.162, 3.898], [1.675, 12.335, 3.898], [9.129, 5.989, 3.898], [0.0, 2.816, 3.898], [4.058, 11.358, 4.29], [2.383, 1.84, 4.29], [7.785, 8.186, 4.29], [11.512, 5.013, 4.29], [6.907, 9.536, 4.345], [5.232, 0.017, 4.345], [10.634, 6.363, 4.345], [1.505, 3.19, 4.345], [9.48, 12.096, 4.414], [7.806, 2.577, 4.414], [0.351, 8.923, 4.414], [4.078, 5.75, 4.414], [9.104, 1.718, 4.85], [5.376, 4.891, 4.85], [10.779, 11.237, 4.85], [1.649, 8.064, 4.85], [2.95, 9.02, 4.856], [-0.778, 12.193, 4.856], [6.677, 5.847, 4.856], [10.404, 2.674, 4.856], [6.92, 10.142, 5.845], [5.245, 0.624, 5.845], [10.648, 6.97, 5.845], [1.518, 3.796, 5.845], [8.926, 1.131, 6.342], [5.196, 4.304, 6.341], [10.599, 10.65, 6.342], [1.471, 7.477, 6.342], [5.57, 8.508, 7.377], [1.842, 11.681, 7.375], [9.297, 5.335, 7.374], [0.168, 2.163, 7.377], [6.359, 9.916, 7.343], [4.684, 0.397, 7.343], [10.087, 6.743, 7.343], [0.957, 3.57, 7.343], [5.356, 11.11, 7.747], [3.68, 1.59, 7.746], [9.083, 7.937, 7.746], [-0.046, 4.764, 7.747], [9.512, 1.3, 7.843], [5.784, 4.471, 7.841], [-1.67, 10.818, 7.842], [2.057, 7.645, 7.842], [10.972, 0.628, 7.974], [7.244, 3.799, 7.967], [-0.21, 10.146, 7.97], [3.518, 6.973, 7.973], [2.203, 9.205, 8.237], [-1.525, 12.377, 8.237], [5.929, 6.031, 8.236], [9.657, 2.859, 8.237], [5.034, 7.367, 8.381], [1.306, 10.541, 8.38], [8.76, 4.195, 8.378], [12.489, 1.022, 8.382], [7.57, 9.943, 8.413], [5.894, 0.424, 8.413], [11.296, 6.769, 8.413], [2.168, 3.597, 8.413], [5.153, 12.285, 8.846], [3.479, 2.765, 8.846], [8.881, 9.111, 8.846], [-0.249, 5.938, 8.846], [8.503, 0.563, 8.861], [4.777, 3.734, 8.861], [10.179, 10.08, 8.861], [1.049, 6.909, 8.861], [8.755, 12.333, 2.0], [7.08, 2.814, 2.0], [-0.375, 9.16, 2.0], [3.353, 5.987, 2.0], [3.405, 9.703, 2.474], [1.73, 0.184, 2.474], [7.132, 6.53, 2.474], [10.859, 3.357, 2.474], [5.142, 7.938, 9.894], [1.412, 11.113, 9.892], [8.864, 4.768, 9.89], [-0.259, 1.592, 9.894], [5.432, 7.144, 11.044], [1.698, 10.319, 11.044], [9.142, 3.973, 11.043], [0.03, 0.797, 11.045], [2.656, 9.806, 10.927], [0.992, 0.291, 10.928], [6.393, 6.634, 10.926], [10.102, 3.462, 10.933], [5.487, 7.815, 11.903], [1.754, 10.991, 11.902], [9.19, 4.645, 11.902], [0.08, 1.468, 11.905], [12.1, 0.054, 11.215], [8.35, 3.234, 11.211], [0.906, 9.582, 11.218], [4.644, 6.403, 11.218], [4.897, 11.734, 10.342], [3.222, 2.214, 10.342], [8.625, 8.56, 10.342], [-0.504, 5.387, 10.342], [5.879, 11.084, 11.156], [4.204, 1.565, 11.156], [9.607, 7.911, 11.156], [0.479, 4.739, 11.156], [6.066, 10.07, 10.795], [4.392, 0.551, 10.795], [9.795, 6.898, 10.796], [0.668, 3.726, 10.795], [6.82, 11.644, 11.159], [5.145, 2.126, 11.16], [10.548, 8.472, 11.16], [1.42, 5.301, 11.159], [5.484, 11.043, 12.173], [3.809, 1.524, 12.173], [9.212, 7.871, 12.174], [0.085, 4.699, 12.173]], "held_atoms": [0, 1, 2, 3, 4, 5, 6, 7, 8, 9, 10, 11, 12, 13, 14, 15, 16, 17, 18, 19, 20, 21, 22, 23, 24, 25, 26, 27, 28, 29, 30, 31, 88, 89, 90, 91, 92, 93, 94, 95], "kicked_atoms": [116, 120, 124, 128, 132], "direction_of_the_kick": [0, 0, 1], "moves_of_over_0.2_Å_by_the_end_of_the_trial_at_7.224_eV": {"O 51": [0.33, -0.14, 0.0], "O 56": [0.04, 0.02, -0.22], "O 57": [-0.13, -0.13, 0.11], "O 64": [0.12, -0.01, -0.17], "O 77": [0.12, 0.22, -0.19], "Si 80": [0.01, 0.03, -0.23], "O 84": [0.12, -0.16, -0.06], "O 85": [0.07, -0.21, -0.01], "O 87": [0.09, -0.14, -0.12], "C 101": [-0.31, -0.1, -0.06], "C 102": [-0.2, 0.1, 0.07], "C 103": [-0.2, 0.08, 0.0], "H 104": [-0.52, -0.38, 0.01], "H 105": [-0.24, -0.01, 0.16], "H 106": [0.05, 0.25, 0.13], "H 107": [-0.21, 0.08, 0.32], "H 108": [-0.16, 0.18, -0.01], "H 109": [-0.2, -0.17, -0.02], "H 110": [-0.35, 0.18, 0.0], "H 111": [-0.23, 0.15, -0.06], "H 112": [-0.28, 0.17, -0.03], "H 113": [-0.23, 0.12, -0.01], "H 114": [-0.52, 0.18, -0.17], "O 116": [-0.92, 3.23, 4.25], "C 120": [-1.72, 2.56, 3.72], "C 121": [0.11, 0.2, 0.08], "H 124": [-2.77, 3.08, 4.54], "H 125": [0.29, 0.26, 0.07], "H 128": [-2.26, 1.46, 2.84], "H 129": [-0.02, 0.37, 0.08], "H 131": [-0.02, -0.01, 0.3], "H 132": [-0.52, 2.57, 3.47]}}, "run_times": ["r²SCAN relaxation in VASP (136 atoms): 766 s on 32 vCPUs (AMD EPYC).", "single point in VASP (r²SCAN), 6 runs (131 to 136 atoms): 111 to 592 s each on 32 vCPUs (AMD EPYC, Intel Xeon).", "single points of a free atom or molecule in VASP, in several spin states (r²SCAN), 3 runs (5 atoms): 44 to 93 s each on 16 vCPUs (AMD EPYC, Intel Xeon).", "a leg of a r²SCAN trajectory in VASP, 6 runs (136 atoms): 375 to 4,572 s each on 32 vCPUs (AMD EPYC, Intel Xeon).", "single points in VASP (r²SCAN, r²SCAN+rVV10, PBEsol, RPBE), 2 runs (131 to 136 atoms): 167 to 214 s each on 32 vCPUs (AMD EPYC).", "single points of a free atom or molecule in VASP, in several spin states (r²SCAN, r²SCAN+rVV10, PBEsol, RPBE) (5 atoms): 70 s on 16 vCPUs (AMD EPYC).", "r²SCAN single point in VASP, with Bader's charges by critic2 (136 atoms): 131 s on 32 vCPUs (AMD EPYC).", "single points in VASP (r²SCAN, HSE06), 2 runs (131 to 136 atoms): 423 to 828 s each on 32 vCPUs (AMD EPYC).", "single points of a free atom or molecule in VASP, in several spin states (r²SCAN, HSE06) (5 atoms): 58 s on 16 vCPUs (AMD EPYC)."]}